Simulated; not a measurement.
{"step": "BHN(C(CH3)(NCH3))(CH3)* → Me-amd* + BH*", "abbreviations": {"Me-amd": "N,N'-dimethylacetamidinate, C4H9N2"}, "face": "Rh(111)", "about": "Part of a network of reactions for the thermal atomic layer deposition of Rh on itself. The slab was cut from the crystal at rev-vdW-DF2's lattice (a = 3.811 Å), and is 6.6 Å thick, with its lowest 50% of atoms held. In rev-vdW-DF2's tests of this slab with Cl, CO and an adatom, a finer k-mesh than the energies' moved an energy of adsorption by up to 0.01 eV (0.6%), a wider cell (where the site was the same) by 0.04 eV (2.1%), and more held layers by 0.06 eV (3.0%), where the percentages are of those energies' mean size. The clean slab has no moment in rev-vdW-DF2, but r²SCAN+rVV10 has a magnetic state that is 3 meV an atom lower, which isn't used.", "method": "Plane-wave PAW DFT in our DFT code. rev-vdW-DF2 made the structures and vibrations, from starts that learned potentials proposed, and r²SCAN+rVV10, optB88-vdW and RPBE are single points on those structures. optB88-vdW is close kin to rev-vdW-DF2, so their agreement shows little, and RPBE has no dispersion, so it binds large fragments too weakly. A star marks what is adsorbed. Each fragment is alone in its cell on a clean face, where a film that grows is crowded and rough. Energies are electronic, with no zero-point energy unless they say so. The slab is Rh64, with its lowest 32 atoms held, in a cell of 1.01 nm² by 25 Å, with a dipole correction. Its k-mesh is 2×2 shifted for structures and 3×3 shifted for energies, which are extrapolated from a Gaussian smearing of 0.2 eV. Each energy had a search for lower electronic states. rev-vdW-DF2's also tested for a magnet, and the other methods have spin only where it found one. Wavenumbers are with the slab held still, so by the reduced mass the stretch of a bond to one of its atoms is too low, by up to about half where that atom is much the lighter. Reactants and products are each at their lowest found, and apart, from runs that aren't among those timed here. Atoms count as bonded within 1.22 times the sum of their covalent radii plus 0.1 Å, and hollows of different stacking aren't told apart.", "search": "The learned potential PET-MAD began 18 scans and 40 guesses with the bonds half made, and refined the lowest, which it also tried at 24 other places. Another learned potential climbed from 32 copies of the lowest tops. DFT tried 1 of the lowest paths, and a lower one may exist. Moves between sites and conformers are taken to be faster than the step. One calculator jumped between all these structures, which is the likely cause of any warning on its trajectory's energy.", "known_errors": ["Against 15 barriers of small molecules on Ru, Rh, Ir and NiAl, derived from measurements (three are those of functionals that match molecular beams, one of them RPBE), the mean absolute error was 0.41 eV (46% of the mean size) in rev-vdW-DF2, 0.50 (55%) in r²SCAN+rVV10, 0.35 (39%) in optB88-vdW and 0.16 (18%) in RPBE. On average rev-vdW-DF2 put the 7 from the gas 0.56 eV (77%) too low, the 5 splittings on the surface 0.29 eV (31%) too low and the 3 recombinations 0.28 eV (22%) too high. In rev-vdW-DF2, 29 differences between them of over 0.2 eV (0.87 on average) were 58% off, and 86% had the right sign. So rev-vdW-DF2 missed our pass mark (0.2 eV and 25%, with differences under 50% off and 85% right in sign). RPBE met it. Trends between faces are barely tested. No measured case had a halogen, a precursor or a large ligand, or was on Mo or a silicide.", "A random 162 steps were searched again on PET-MAD alone, about three times as hard and from another seed. In rev-vdW-DF2 its top was over 0.1 eV lower (about 14% of a typical barrier) in 24, and that much higher in 11. Only 10 of the lower ones were converged saddles that lead to the products, and those were at most 0.5 eV lower.", "As a test of the program alone, VASP made r²SCAN+rVV10 single points on the same structures for 1099 steps of smaller fragments without spin. Its barriers differed from our DFT code's by a mean 0.004 eV (0.6% of their mean size), and by at most 0.03."], "outcome": "On the lowest proposed path DFT couldn't converge this step's saddle, so the barrier is only an estimate, which may be too high or too low. The top is no stationary point: DFT relaxed it with its reacting coordinates held where PET-MAD's path was highest, and with springs on any other bond within the adsorbate that was about to part. ", "reaction_energy_eV": {"rev-vdW-DF2": 0.43, "r²SCAN+rVV10": 0.44, "optB88-vdW": 0.28, "RPBE": -0.02, "range": "0.46 eV, 157% of their mean size (0.16 eV without RPBE)", "signs": "too near zero to tell"}, "in_rev-vdW-DF2": {"apart": {"BHN(C(CH3)(NCH3))(CH3)*": "B to 3 Rh; H to 1 Rh; N to 1 Rh; C to 1 Rh; N to 2 Rh", "BH*": "B to 3 Rh", "Me-amd*": "N to 1 Rh (×2)"}, "at_the_top": {"bonds_to_the_slab_Å": {"B1–Rh(s)": [2.06, 2.09, 2.23], "N3–Rh(s)": [2.08], "N13–Rh(s)": [2.05]}, "own_bonds_Å": {"B1–H2": 1.21, "B1–N3": 1.99, "N3–C4": 1.47, "N3–C8": 1.36, "C8–C9": 1.51, "C8–N13": 1.32, "N13–C14": 1.46}, "bader_charge_e": 0.04, "bader_charges_e": {"B1": 0.85, "N3": -1.07, "C4": 0.32, "C8": 1.01, "C9": 0.02, "N13": -1.06, "C14": 0.32}, "work_function_eV": {"clean": 5.43, "with_it": 3.99}, "d_band_centre_of_the_bonded_atoms_when_clean_eV": -1.77, "largest_move_of_a_slab_atom_Å": 0.12, "wavenumbers_cm-1": "270i 56 86 100 125 157 199 209 240 251 266 295 358 372 438 448 478 521 545 614 799 832 959 1000 1019 1070 1082 1098 1125 1132 1324 1352 1369 1394 1403 1416 1418 1426 1437 1459 1502 2449 2888 2900 2940 2947 2961 2977 2979 3025 3071", "structure_Å": "B1 0.00 0.00 1.46; H2 0.37 0.40 2.55; N3 -1.52 -1.05 2.19; C4 -2.38 -0.14 2.95; H5 -2.40 0.83 2.42; H6 -2.00 0.04 3.96; H7 -3.42 -0.51 3.00; C8 -1.13 -2.21 2.79; C9 -1.58 -2.47 4.21; H10 -2.63 -2.17 4.33; H11 -0.98 -1.90 4.93; H12 -1.51 -3.54 4.46; N13 -0.36 -3.08 2.16; C14 0.22 -4.19 2.91; H15 1.09 -4.57 2.35; H16 -0.49 -5.03 3.02; H17 0.58 -3.87 3.90; Rh(s) -1.56 -0.85 0.12; Rh(s) -0.19 1.54 0.05; Rh(s) 1.23 -0.87 0.06; Rh(s) -0.19 -3.20 0.11"}}, "run_times": ["a search for a fragment's poses with the learned potential PET-MAD (81 atoms): 1,019 s on 16 vCPUs (Intel Xeon).", "a search for a step's saddles with the learned potential PET-MAD (81 atoms): 1,205 s on 16 vCPUs (AMD EPYC).", "rev-vdW-DF2 search for a saddle and its ends in our DFT code, with the learned potential PET-MAD choosing the steps (81 atoms): 933 s on 16 vCPUs (AMD EPYC).", "rev-vdW-DF2 relaxation of a slab in our DFT code (64 atoms): 27 s on 16 vCPUs (AMD EPYC).", "rev-vdW-DF2 single point on a slab in our DFT code, with a search for lower electronic states, 3 runs (64 to 81 atoms): 18 to 332 s each on 16 vCPUs (AMD EPYC).", "r²SCAN+rVV10 single point on a slab in our DFT code, with a search for lower electronic states, 2 runs (64 to 81 atoms): 101 to 372 s each on 16 vCPUs (AMD EPYC, Intel Xeon).", "optB88-vdW single point on a slab in our DFT code, with a search for lower electronic states, 2 runs (64 to 81 atoms): 40 to 122 s each on 16 vCPUs (AMD EPYC, Intel Xeon).", "RPBE single point on a slab in our DFT code, with a search for lower electronic states, 2 runs (64 to 81 atoms): 29 to 40 s each on 16 vCPUs (AMD EPYC).", "searches for saddles and their ends with a learned potential, and not DFT (81 atoms): 30 s on one shared H100.", "rev-vdW-DF2 force constants of an adsorbate by finite differences in our DFT code, 3 runs (81 atoms): 719 to 808 s each on 16 vCPUs (AMD EPYC, Intel Xeon)."]}